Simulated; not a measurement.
{"formula": "Mg4SnGe", "space_group": "R-3m", "property": "dielectric response", "method": {"name": "r²SCAN perturbation theory, at 0 K", "program": "dft", "known_error": "In our tests against measurements, in r²SCAN, electronic permittivities of main-group and closed-shell compounds were typically 4% too high (65 crystals), and static ones from 20 to 40 were 16% off (20, mostly measured at room temperature)."}, "notes": ["The indices and the reflectance, at normal incidence, hold well below the gap and above the vibrations, and the polarisability is by Clausius and Mossotti's relation. A single permittivity is a mean over directions, and the single index and the reflectance follow from the mean electronic permittivity. The principal indices are listed lowest first, and the birefringence is their spread.", "Tensors have x along a and y in the plane of a and b, and a Born tensor is that of the atom at its site's listed position, with a row for each direction of the field. An element's sites are numbered in the structure's order.", "The listed frequencies are harmonic, at Γ and transverse, with each degenerate set given once. Stability away from Γ wasn't calculated.", "The remaining notes are on the crystal's structure and ground state.", "With spin–orbit coupling a gap in r²SCAN is usually too narrow, so it needn't be nearer the real one than the gap without."], "caution": "Some of these results are doubtful; see the notes after them.", "values": {"static_permittivity": 21.4, "electronic_permittivity": 14.4, "ionic_permittivity": 7.0, "refractive_index": 3.8, "principal_refractive_indices": [3.791, 3.791, 3.808], "birefringence": 0.017, "reflectance_below_the_gap": 0.34, "electronic_polarisability_Å3_per_formula_unit": 27.6, "static_permittivity_tensor": [[21.6, 0, 0], [0, 21.6, 0], [0, 0, 21.0]], "electronic_permittivity_tensor": [[14.4, 0, 0], [0, 14.4, 0], [0, 0, 14.5]], "born_charges_e": [{"site": "Mg1", "mean": 1.85, "tensor": [[1.85, 0, 0], [0, 1.85, 0], [0, 0, 1.84]]}, {"site": "Mg2", "mean": 1.75, "tensor": [[1.75, 0, 0], [0, 1.75, 0], [0, 0, 1.76]]}, {"site": "Sn", "mean": -3.57, "tensor": [[-3.49, 0, 0], [0, -3.49, 0], [0, 0, -3.74]]}, {"site": "Ge", "mean": -3.64, "tensor": [[-3.73, 0, 0], [0, -3.73, 0], [0, 0, -3.46]]}], "infrared_active_frequencies_cm-1": [73, 143, 194, 204, 219, 227], "permittivity_that_each_adds": [0.0, 0.01, 4.12, 1.5, 0.66, 0.72], "other_optical_frequencies_cm-1": [211, 242, 242, 275], "highest_polar_longitudinal_frequency_cm-1": 253}, "structure": {"cell": {"a": 4.647, "c": 22.73}, "sites": [["Mg", "6c", 0, 0, 0.1279], ["Mg", "6c", 0, 0, 0.3785], ["Sn", "3a", 0, 0, 0], ["Ge", "3b", 0, 0, 0.5]], "relaxed_in": "r²SCAN", "starting_structure": "a calculated one from the Alexandria database"}, "ground_state": {"method": "r²SCAN", "program": "dft", "energy_above_hull_meV_per_atom": 18, "magnetic_order": "none"}, "notes_on_the_results": {"notes": ["The k-mesh may be coarse for the vibrations. It wasn't refined further, since a small error in their forces would change the static permittivity by under 4%.", "The least direct gap is only 0.68 eV in r²SCAN, whose gaps are usually too narrow, so the electronic permittivity and the figures that grow with it may be too large. In our tests r²SCAN's ε∞ was 7% above measurement in GaAs, but 29% in Cu₂O, whose band edge has d states.", "Of the 7.00 that the ions add to the mean permittivity, 4.12 comes from the vibration at 194 cm⁻¹ (kinetic energy 64% Mg and 33% Ge), 1.50 from that at 204 cm⁻¹ (77% Mg and 17% Sn) and 0.72 from that at 227 cm⁻¹ (79% Mg and 20% Sn). The polar vibrations' mean frequency, weighted by what each adds and taken over inverse squares, is 201 cm⁻¹.", "The lowest optical vibration's kinetic energy is 41% Ge, 36% Sn and 24% Mg, and the highest one's 100% Mg.", "Spin–orbit coupling more than halves the gap in r²SCAN, so these values, which leave it out, may be far off.", "With so narrow a gap the electronic permittivity can be far off.", "The structure's symmetry forbids piezoelectricity.", "The remaining notes are on the crystal's structure and ground state.", "In r²SCAN, a gap as narrow as this crystal's is often half the real one, or less."]}, "run_times": {"this_property": ["r²SCAN DFPT Γ-point phonons, permittivity and Born charges with their ground state (6 atoms, 256 k-points, further k-points of its own for the field's response): 2.4 min on 16 vCPUs (Intel Xeon)."]}}